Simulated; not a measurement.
{"fragment": "acac", "formula": "C5H7O2", "covered_by": "Al*, 12 in the cell, or 7.4 a nm²", "abbreviations": {"acac": "acetylacetonate, C5H7O2"}, "face": "RuAl(100)", "about": "Part of a network of reactions for the thermal atomic layer deposition of RuAl on itself. The slab was cut from the crystal at rev-vdW-DF2's lattice (a = 2.993 Å), and is 8.8 Å thick, with its lowest 57% of atoms held and Al outermost. In rev-vdW-DF2 it had the lowest surface energy of 8 endings of 5 low-index faces that aren't polar, each in its smallest cell, at chemical potentials midway between those of the film's equilibria with its two neighbouring solids. In rev-vdW-DF2's tests of this slab with Cl, CO and an adatom, a finer k-mesh than the energies' moved an energy of adsorption by up to 0.02 eV (0.9%), a wider cell (where the site was the same) by 0.02 eV (0.9%), and more held layers by 0.02 eV (1.2%), where the percentages are of those energies' mean size.", "method": "Plane-wave PAW DFT in our DFT code. rev-vdW-DF2 made the structures and vibrations, from starts that learned potentials proposed, and r²SCAN+rVV10, optB88-vdW and RPBE are single points on those structures. optB88-vdW is close kin to rev-vdW-DF2, so their agreement shows little. RPBE has no dispersion, so it binds large fragments too weakly, to the slab and to each other. A star marks what is adsorbed. Energies are electronic, with no zero-point energy unless they say so. PET-MAD ran with D3 dispersion. The slab is Al72Ru54, with its lowest 72 atoms held, in a cell of 1.61 nm² by 27.5 Å, with a dipole correction. Its k-mesh is 2×2 shifted for structures and 3×3 for energies, which are extrapolated from a Gaussian smearing of 0.2 eV. Each energy had a search for lower electronic states. rev-vdW-DF2's also tested for a magnet, and the other methods have spin only where it found one. In a bond or a structure the slab's atoms are marked (s) and the layer's (l), and z is from the slab's highest atom under the layer alone. Atoms count as bonded within 1.22 times the sum of their covalent radii plus 0.1 Å, and hollows of different stacking aren't told apart. Wavenumbers are with the slab held still, so by the reduced mass the stretch of a bond to one of its atoms is too low, by up to about half where that atom is much the lighter. The layer is held still too, so the stretch of a heavy atom's bond to one of its light atoms can be several times too low. The layer serves as the surface. Its atoms stay near their places in the lowest arrangement found in which all touch the slab, and none of the slab's moves by over about 1.8 Å. Each energy is taken against that layer alone. Whatever the equation names is added to the whole layer. Whether such a layer would form, or last at a process's temperature, isn't tested here.", "the_layer_alone_in_rev-vdW-DF2": {"copies_by_their_bonds": {"Al to 4 Al and 1 Ru": 12}, "contacts_of_bonding_length_between_copies": {"Al–Al": 18}}, "known_errors": ["Against 9 binding energies of H, O and small molecules on Ru, Rh and Ir, derived from measurements, the mean absolute error was 0.33 eV (29% of the mean size) in rev-vdW-DF2, 0.49 (43%) in r²SCAN+rVV10, 0.33 (29%) in optB88-vdW and 0.29 (25%) in RPBE. In rev-vdW-DF2, all of them were too strong. RPBE's error is mostly that of NH₃ and two alkanes, which it binds too weakly or not at all. In rev-vdW-DF2, 7 differences between them of over 0.2 eV (0.61 on average) were 25% off, and 100% had the right sign. So rev-vdW-DF2 missed our pass mark (0.2 eV and 25%, with differences under 50% off and 85% right in sign). Trends between faces are barely tested. No measured case had a halogen, a precursor or a large ligand, or was on Mo or a compound.", "That check is of clean faces. Among spectators only two values were checked, water's binding among O on Ru and CO's barrier to burning among O on Rh (with 0.44 of a layer, against the measured 0.5), and the mean absolute error was 0.18 eV (20% of the mean size) in rev-vdW-DF2, 0.33 (37%) in r²SCAN+rVV10, 0.18 (21%) in optB88-vdW and 0.27 (30%) in RPBE. These are too few for a pass.", "A lower arrangement may exist. A fragment that is no step's reactant has seldom had such a start.", "Of 161 random states and tops on covered faces, a search twice as long from another seed found one lower by over 0.1 eV for 29 (18%), by 1.12 eV at most, and only a higher one for 25. It found one for 1 of the 2 that had none.", "In 14 random cases with no spin in the narrower cells, VASP's r²SCAN+rVV10 gave the saddles' heights over their two ends within 0.008 eV of this program's on average (1.0% of their mean size), and 0.04 eV at worst."], "search": "The learned potential PET-MAD relaxed 112 starts, and then 96 changes to the lowest. Another learned potential relaxed the lowest again, with more starts. DFT relaxed 3 of the proposed structures.", "reaction": "5 CH4(g) + 2 H2O(g) → acac* + 8.5 H2(g)", "its_energy_eV": {"covered": {"rev-vdW-DF2": 2.45, "r²SCAN+rVV10": 2.89, "optB88-vdW": 2.12, "RPBE": 4.73, "range": "2.61 eV, 86% of their mean size (0.77 eV without RPBE)", "signs": "agree"}, "clean": {"rev-vdW-DF2": 2.84, "r²SCAN+rVV10": 3.68, "optB88-vdW": 2.51, "RPBE": 4.8}}, "rise_from_the_clean_face_eV": {"rev-vdW-DF2": -0.39, "r²SCAN+rVV10": -0.8, "optB88-vdW": -0.39, "RPBE": -0.07, "range": "0.73 eV, 177% of their mean size (0.41 eV without RPBE)", "signs": "agree"}, "in_rev-vdW-DF2": {"bonded": "O to 2 Al (×2); C to 1 Al", "bonded_on_the_clean_face": "O to 1 Al (×2); C to 1 Al (×2)", "bonds_to_the_slab_Å": {"O6–Al(l)": [1.86, 2.0], "C9–Al(l)": [2.05], "O14–Al(l)": [1.83], "O14–Al(s)": [1.96]}, "own_bonds_Å": {"C1–C5": 1.49, "C5–O6": 1.4, "C5–C7": 1.35, "C7–C9": 1.49, "C9–C10": 1.52, "C9–O14": 1.49}, "bader_charge_e": -2.57, "bader_charges_e": {"C1": 0.04, "C5": 0.42, "O6": -1.47, "C7": -0.05, "C9": -0.16, "C10": 0.02, "O14": -1.44}, "work_function_eV": {"the_layer_alone": 4.26, "with_it": 3.84}, "structure_Å": "C1 0.00 0.00 5.30; H2 0.67 -0.80 5.67; H3 -0.65 0.32 6.13; H4 0.64 0.85 5.01; C5 -0.80 -0.47 4.14; O6 -0.01 -0.89 3.07; C7 -2.15 -0.54 4.08; H8 -2.68 -0.22 4.97; C9 -3.03 -0.89 2.94; C10 -4.37 -1.44 3.40; H11 -5.04 -1.64 2.55; H12 -4.23 -2.39 3.95; H13 -4.87 -0.72 4.06; O14 -2.44 -1.88 1.99; Al(l) -0.63 -2.10 1.80; Al(l) 1.11 0.24 1.85; Al(l) -3.12 0.75 1.71; Al(s) -3.02 -1.86 0.12"}, "notes": ["Some of the clean face's values are from a cell of another width."], "run_times": ["a search for a fragment's layers with the learned potential PET-MAD (162 atoms): 1,801 s on 16 vCPUs (AMD EPYC).", "anneals by molecular dynamics, and relaxations with a learned potential, and not DFT (138 atoms): 118 s on one shared H100.", "relaxations with a learned potential, and not DFT, 2 runs (138 to 152 atoms): 2 to 35 s each on one shared H100.", "rev-vdW-DF2 relaxation of a slab in our DFT code, 7 runs (138 to 152 atoms): 104 to 423 s each on 16 vCPUs (Intel Xeon).", "rev-vdW-DF2 single point on a slab in our DFT code, with a search for lower electronic states, 5 runs (138 to 152 atoms): 88 to 552 s each on 16 vCPUs (AMD EPYC, Intel Xeon).", "a search for a fragment's poses with the learned potential PET-MAD (152 atoms): 1,390 s on 16 vCPUs (Intel Xeon).", "r²SCAN+rVV10 single point on a slab in our DFT code, with a search for lower electronic states, 2 runs (138 to 152 atoms): 190 to 294 s each on 16 vCPUs (AMD EPYC, Intel Xeon).", "optB88-vdW single point on a slab in our DFT code, with a search for lower electronic states, 2 runs (138 to 152 atoms): 121 to 156 s each on 16 vCPUs (Intel Xeon).", "RPBE single point on a slab in our DFT code, with a search for lower electronic states, 2 runs (138 to 152 atoms): 85 to 126 s each on 16 vCPUs (Intel Xeon).", "rev-vdW-DF2 force constants of an adsorbate by finite differences in our DFT code, 3 runs (152 atoms): 564 to 1,484 s each on 16 vCPUs (AMD EPYC, Intel Xeon)."]}